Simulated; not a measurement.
{"formula": "KNb4O6", "space_group": "P4/mmm", "property": "relaxed structure and formation energy", "method": {"name": "r²SCAN", "program": "dft", "known_error": "On oxides and halides in our tests, it missed measured formation enthalpies by 0.07 eV per atom and volumes by 1% on average. Its competing phases and elements may have used one too. Put on one zero, their energies agreed within 0.13 meV per atom in nine of ten, but about one magnetic run in fifty ended in another state."}, "notes": ["A learned potential took the relaxation's first steps, and DFT finished it. No distortion of lower symmetry was looked for, except any that an order of spins or orbitals brings, so the crystal may be unstable against one.", "The hull is built from a list of measured and predicted phases of these elements, in the same method. Most of those were relaxed by a learned potential and then loosely by DFT, which in a few left the potential's cell as it was.", "In our tests the cohesive energies of 22 transition metals missed by 0.4 eV per atom on average, and a compound carries its elements' errors in proportion.", "The states at the Fermi level are averaged over about 0.1 eV.", "A label such as Nb1 counts that element's sites, in the structure's order.", "The formation energy is relative to bcc K, bcc Nb and O₂ molecules.", "Our list of phases has no other structure of this formula, so none was compared."], "values": {"formation_energy_eV_per_atom": -2.484, "energy_above_hull_meV_per_atom": 0, "cohesive_energy_eV_per_atom": 6.45, "band_gap_eV": 0.0, "states_at_fermi_level_per_eV_per_atom": 0.26, "unenhanced_sommerfeld_coefficient_mJ_per_K2_per_mol_of_atoms": 0.62, "density_g_per_cm3": 5.93, "volume_Å3_per_atom": 12.9, "magnetic_order": "none", "dimensions_of_bonding": 3, "is_polar": false, "nearest_neighbours_Å": {"Nb–O": 1.99, "K–O": 2.9}, "neighbours": {"K": "12 O (8 at 2.90 and 4 at 2.93 Å) [KO₁₂ cuboctahedron]", "Nb1": "4 O (2 at 2.07 and 2 at 2.10 Å) and 8 Nb (4 at 2.93 and 4 at 2.97 Å)", "Nb2": "5 O (1 at 1.99 and 4 at 2.07 Å) and 4 Nb at 2.97 Å [NbO₅ square pyramid]", "O1": "4 Nb at 2.07 Å", "O2": "2 Nb at 1.99 Å (180° apart) and 4 K at 2.93 Å", "O3": "3 Nb (2 at 2.07 and 1 at 2.10 Å) and 2 K at 2.90 Å"}, "shortest_distances_of_other_pairs_Å": {"K–Nb": 3.55}, "lowest_mixture_of_other_formulas": [{"formula": "KNb7O9", "space_group": "P4/mmm", "share_of_atoms": 0.773, "formation_energy_eV_per_atom": -2.398, "structure_is_from": "our own calculations"}, {"formula": "KNbO3", "space_group": "R3m", "share_of_atoms": 0.227, "formation_energy_eV_per_atom": -2.777, "structure_is_from": "the Materials Project"}], "energy_above_that_mixture_meV_per_atom": 0}, "measured": ["Measured at an unlisted temperature: a = 4.140 Å and c = 8.256 Å (Sugimoto et al., Journal of the Ceramic Society of Japan 107, 318, 1999; COD 1544561). The relaxed volume is 0.3% larger. In the measured cell, the relaxed fractional coordinates put every atom within 0.02 Å of its measured place.", "Measured: volume 12.86 Å³/atom (diffraction)."], "structure": {"cell": {"a": 4.148, "c": 8.25}, "sites": [["K", "1a", 0, 0, 0], ["Nb", "2e", 0, 0.5, 0.5], ["Nb", "2h", 0.5, 0.5, 0.2415], ["O", "1b", 0, 0, 0.5], ["O", "1c", 0.5, 0.5, 0], ["O", "4i", 0, 0.5, 0.2449]], "relaxed_in": "r²SCAN", "before_relaxation": {"source": "a measured one from the Crystallography Open Database", "space_group": "P4/mmm", "cell": {"a": 4.14, "c": 8.256}, "sites": [["K", "1a", 0, 0, 0], ["Nb", "2e", 0, 0.5, 0.5], ["Nb", "2h", 0.5, 0.5, 0.2418], ["O", "1b", 0, 0, 0.5], ["O", "1c", 0.5, 0.5, 0], ["O", "4i", 0, 0.5, 0.247]]}}, "notes_on_the_results": {"notes": ["The relaxed crystal is itself among the listed phases, and the Materials Project or the COD lists a sample in its space group.", "No lower state came from starting with parallel or opposed spins."]}, "run_times": {"relaxation_and_ground_state": ["r²SCAN single point, 16 runs: from 6 s (11 atoms, 128 k-points, light settings) to 41 s (22 atoms, 75 k-points, spin-polarised, light settings) on 4 vCPUs (AMD EPYC), summing to 4.3 min.", "r²SCAN single point (22 atoms, 64 k-points, spin-polarised, light settings): 9 s on 16 vCPUs (AMD EPYC).", "r²SCAN relaxation (11 atoms, 294 k-points, 5 steps): 8 s on 16 vCPUs (AMD EPYC).", "r²SCAN single point with band energies (11 atoms, 294 k-points, bands at 160 k-points): 7 s on 16 vCPUs (AMD EPYC).", "Together these used 23 vCPU-minutes."]}}